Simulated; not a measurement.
{"formula": "Cs3BaGe2Cl9", "space_group": "P-3m1", "property": "effective masses", "method": {"name": "r²SCAN+rVV10 without spin–orbit coupling or phonons, as the bare bands' conductivity masses, averaged over each edge's carriers at 300 K", "program": "The DFT code and BoltzTraP2 26.3.1", "known_error": "In our tests against HSE06 with spin–orbit coupling, r²SCAN's mean masses were 8% off for the electrons of 12 semiconductors and 13% off for the holes of nine, which were mostly too light."}, "notes": ["A carrier's mass is the harmonic mean over directions.", "The distance to the next band is the least at one k-point, among the states within 0.1 eV of the edge.", "The remaining notes are on the crystal's structure and ground state.", "The gap of a halide in r²SCAN+rVV10 is typically 25 to 35% too narrow, by our tests."], "values": {"electron_mass_mₑ": 0.65, "electron_masses_by_direction_mₑ": {"in the ab plane": 0.57, "along c": 0.96}, "electron_density_of_states_mass_mₑ": 1.4, "effective_density_of_conduction_states_at_300_K_per_cm3": 4.2e+19, "conduction_bottom_at": "Γ", "distance_to_the_next_conduction_band_eV": 0.0, "hole_mass_mₑ": 0.48, "hole_masses_by_direction_mₑ": {"in the ab plane": 0.43, "along c": 0.62}, "hole_density_of_states_mass_mₑ": 0.45, "effective_density_of_valence_states_at_300_K_per_cm3": 7.5e+18, "valence_top_at": "Γ", "distance_to_the_next_valence_band_eV": 2.07}, "structure": {"cell": {"a": 7.652, "c": 9.709}, "sites": [["Cs", "1a", 0, 0, 0], ["Cs", "2d", "1/3", "2/3", 0.2983], ["Ba", "1b", 0, 0, 0.5], ["Ge", "2d", "1/3", "2/3", 0.846], ["Cl", "3e", 0.5, 0, 0], ["Cl", "6i", 0.1756, 0.8244, 0.6885]], "relaxed_in": "r²SCAN+rVV10", "starting_structure": "a calculated one from the Alexandria database"}, "ground_state": {"method": "r²SCAN+rVV10", "program": "dft", "energy_above_hull_meV_per_atom": 68, "magnetic_order": "none"}, "run_times": {"this_property": ["r²SCAN+rVV10 single point with band energies, 6 runs (15 atoms, 18 k-points): from 4 s (bands at 24 k-points) to 52 s (bands at 320 k-points) on 16 vCPUs, summing to 2.9 min.", "BoltzTraP2, band interpolation and Boltzmann transport (15 atoms, 4 bands, 646 irreducible k-points): 9 s on 4 vCPUs (AMD EPYC).", "Together these used 47 vCPU-minutes."]}}